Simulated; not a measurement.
{"material": "amorphous Al₀.₈Si₀.₂O₁.₆ on Si", "family": "amorphous insulators on silicon, germanium and other cubic channels", "design": {"channel": "Si", "host": "Al", "guest": "Si", "share": 0.2, "nitrogen": 0}, "what": "one cell of amorphous Al₀.₈Si₀.₂O₁.₆", "formula": "Al36O72Si9", "method": "Quenched from the melt with the learned potential PET-MAD, which also gave the vibrations, and relaxed with its cell in r²SCAN (our DFT code). The gap with vibrations is from one snapshot, so its difference from the gap at rest is noisy. A gap is at Γ. It passes over one filled level for every 20 anions, and up to as many empty ones that are spread over fewer than ten atoms. Our DFT code is version 0.2.0, and VASP is version 6.6.1, in our patched build r10. PET-MAD gives forces in two ways, as the gradient of its energy and by a quicker direct prediction, which needn't agree with it. This cell was quenched with the gradient, and the glasses in the method's own check against measurements with the direct forces. The optical permittivity is from r²SCAN in VASP.", "check_against_measurements": {"summary": "This method failed its check, against internal photoemission from one group on 12 channels and photoemission from seven groups on silicon. Between channels, a change in the insulator's conduction edge over the channel's valence edge was 0.68 eV off (root mean square), where 0.5 was allowed and predicting no change gives 0.70. A change of insulator was 0.69 eV off for electrons, against 0.64, and 0.87 for holes, against 0.92. Without silica, both were about twice as far off as predicting no change. Against internal photoemission, the conduction edges of insulators other than silica lay 0.5 eV too low on silicon, on average, and 0.5 eV too high on germanium. Barriers for holes were 0.7 eV too high on average, and Al₂O₃'s and HfO₂'s on silicon 0.9 to 2.3 eV too high. Nine of the alloy channels weren't compared, SiGe among them. The channel's gap, which the barrier for electrons subtracts, is unchecked, as are the density, the permittivity and the bonds.", "properties": {}}, "caveats": ["By our own rule, a cell is partly crystallised if its cations' strongest Bragg peak is over half a perfect crystal's. Glassy ones have 0.15 to 0.4 of it, and some lie between.", "The hybrid's gaps of these glasses can miss those of real films by about 2 eV either way. Silica's is 9.9 eV against a measured 8.9 (Afanas'ev and Stesmans, 2000)."], "quench_ps": 14.1, "partly_crystallised": false, "density_g_cm3": 2.522, "optical_permittivity_zz": 2.4, "gap_ev": {"r2scan": 4.199, "hse06": 5.312, "dielectric_dependent_pbe0": 7.732, "dielectric_dependent_pbe0_with_vibrations": 7.494}, "cations": {"Al": {"anions_around": 4.222, "median_bond_angstrom": 1.793}, "Si": {"anions_around": 4.0, "median_bond_angstrom": 1.63}}, "largest_force_left_ev_angstrom": 0.024, "structure_from_learned_potential": {"lattice_angstrom": [[11.652, 0.0, 0.0], [0.0, 11.652, 0.0], [0.0, 0.0, 11.652]], "sites_fractional": [["O", 0.2136, 0.9147, 0.8487], ["O", 0.846, 0.3936, 0.4569], ["O", 0.3089, 0.3666, 0.554], ["O", 0.2361, 0.1343, 0.5121], ["Al", 0.1856, 0.8845, 0.3194], ["Al", 0.7785, 0.0575, 0.5062], ["Al", 0.2697, 0.7887, 0.7975], ["Al", 0.5433, 0.6224, 0.4925], ["O", 0.2152, 0.2859, 0.3288], ["O", 0.928, 0.43, 0.8482], ["O", 0.7696, 0.7579, 0.2447], ["Al", 0.7646, 0.8136, 0.1106], ["Si", 0.351, 0.4904, 0.6099], ["O", 0.4234, 0.7743, 0.8213], ["Al", 0.8336, 0.3605, 0.1782], ["Al", 0.5306, 0.1923, 0.4377], ["Al", 0.3978, 0.6816, 0.9407], ["O", 0.1284, 0.4767, 0.3575], ["O", 0.0429, 0.8705, 0.2676], ["Al", 0.7661, 0.7746, 0.3867], ["O", 0.6303, 0.75, 0.4548], ["Al", 0.5217, 0.8921, 0.8239], ["O", 0.0734, 0.0302, 0.4084], ["Al", 0.5227, 0.8515, 0.4888], ["O", 0.4156, 0.1573, 0.3475], ["O", 0.8364, 0.6458, 0.4472], ["Al", 0.5144, 0.5041, 0.7917], ["Si", 0.3651, 0.8001, 0.1534], ["O", 0.4309, 0.6891, 0.0922], ["O", 0.4638, 0.5435, 0.9389], ["O", 0.3079, 0.4994, 0.1113], ["O", 0.4799, 0.0904, 0.1462], ["O", 0.7469, 0.7026, 0.0022], ["Al", 0.8963, 0.2613, 0.4889], ["O", 0.2255, 0.7734, 0.6577], ["O", 0.4047, 0.4726, 0.3714], ["O", 0.2546, 0.6668, 0.8915], ["O", 0.779, 0.7415, 0.6398], ["O", 0.9158, 0.8218, 0.0581], ["Al", 0.0014, 0.9224, 0.1292], ["Al", 0.4242, 0.0155, 0.2795], ["Al", 0.0195, 0.4393, 0.0042], ["O", 0.7906, 0.9958, 0.6558], ["Si", 0.2267, 0.9546, 0.9801], ["O", 0.467, 0.8869, 0.1911], ["O", 0.4641, 0.9515, 0.4068], ["O", 0.506, 0.9436, 0.9577], ["O", 0.4537, 0.0108, 0.7475], ["Al", 0.9035, 0.6825, 0.9957], ["O", 0.1131, 0.9766, 0.0502], ["Al", 0.8377, 0.3115, 0.9052], ["Al", 0.7934, 0.1358, 0.7244], ["Si", 0.5336, 0.437, 0.3279], ["O", 0.9565, 0.2863, 0.2631], ["O", 0.5402, 0.4641, 0.1918], ["O", 0.3171, 0.2822, 0.0682], ["O", 0.4863, 0.53, 0.6063], ["O", 0.631, 0.0909, 0.4954], ["Al", 0.2663, 0.1497, 0.36], ["Al", 0.2083, 0.5337, 0.8357], ["O", 0.8978, 0.3531, 0.0393], ["Al", 0.2814, 0.7196, 0.5231], ["O", 0.8096, 0.1919, 0.5886], ["Al", 0.8629, 0.1619, 0.2452], ["O", 0.5815, 0.9107, 0.6171], ["O", 0.8782, 0.6554, 0.842], ["O", 0.6221, 0.53, 0.3987], ["O", 0.9196, 0.0296, 0.2027], ["Al", 0.5496, 0.0705, 0.635], ["O", 0.7537, 0.2356, 0.1846], ["O", 0.636, 0.1536, 0.7468], ["O", 0.3007, 0.8503, 0.0396], ["Al", 0.7169, 0.8682, 0.6753], ["Al", 0.7887, 0.5058, 0.3828], ["O", 0.087, 0.9925, 0.6227], ["O", 0.1121, 0.3798, 0.1254], ["Al", 0.0878, 0.3596, 0.2763], ["O", 0.8987, 0.5529, 0.6461], ["O", 0.3062, 0.0724, 0.9672], ["O", 0.461, 0.1819, 0.5761], ["O", 0.1734, 0.4266, 0.938], ["O", 0.2881, 0.1938, 0.7469], ["Al", 0.107, 0.8489, 0.5874], ["Al", 0.3199, 0.2219, 0.6085], ["Si", 0.0982, 0.0952, 0.5306], ["Al", 0.3695, 0.1062, 0.8291], ["Al", 0.2607, 0.43, 0.4042], ["Al", 0.5578, 0.9688, 0.09], ["O", 0.0319, 0.2149, 0.5382], ["O", 0.5778, 0.3171, 0.3764], ["O", 0.8708, 0.1869, 0.8349], ["Si", 0.9485, 0.5475, 0.7754], ["Al", 0.7206, 0.691, 0.8502], ["O", 0.4822, 0.1898, 0.911], ["O", 0.8068, 0.4902, 0.2381], ["Al", 0.4047, 0.1679, 0.0441], ["O", 0.1911, 0.823, 0.4586], ["O", 0.6656, 0.8337, 0.8131], ["O", 0.5214, 0.3578, 0.7682], ["O", 0.6977, 0.9423, 0.1071], ["O", 0.277, 0.7801, 0.2542], ["Al", 0.4516, 0.5301, 0.0958], ["Si", 0.2379, 0.393, 0.0637], ["O", 0.9934, 0.7559, 0.5786], ["O", 0.6875, 0.3113, 0.9095], ["O", 0.4301, 0.7307, 0.5087], ["Si", 0.8838, 0.6739, 0.5791], ["O", 0.3309, 0.5009, 0.7477], ["O", 0.0008, 0.5817, 0.0297], ["Al", 0.9471, 0.9733, 0.3454], ["Si", 0.5856, 0.2573, 0.836], ["O", 0.8274, 0.9139, 0.4292], ["O", 0.0836, 0.5685, 0.7678], ["O", 0.6317, 0.5921, 0.7911], ["O", 0.269, 0.5697, 0.5294], ["O", 0.2655, 0.015, 0.284], ["O", 0.8615, 0.1254, 0.3942]]}, "structure_after_r2scan": {"lattice_angstrom": [[11.609, -0.047, -0.001], [-0.047, 11.267, 0.008], [-0.001, 0.008, 11.961]], "sites_fractional": [["O", 0.2036, 0.9093, 0.8552], ["O", 0.8359, 0.3953, 0.4571], ["O", 0.3121, 0.3668, 0.5516], ["O", 0.2368, 0.1312, 0.5186], ["Al", 0.188, 0.862, 0.3139], ["Al", 0.7902, 0.057, 0.5174], ["Al", 0.2665, 0.7878, 0.7945], ["Al", 0.5391, 0.6282, 0.4724], ["O", 0.2026, 0.2794, 0.3289], ["O", 0.9297, 0.4267, 0.8523], ["O", 0.7857, 0.7641, 0.2476], ["Al", 0.7705, 0.8161, 0.1158], ["Si", 0.3559, 0.4959, 0.6039], ["O", 0.4185, 0.773, 0.8275], ["Al", 0.8297, 0.3659, 0.1754], ["Al", 0.5254, 0.1625, 0.4326], ["Al", 0.3864, 0.6819, 0.9478], ["O", 0.134, 0.4837, 0.3523], ["O", 0.0444, 0.8735, 0.2721], ["Al", 0.777, 0.7777, 0.3859], ["O", 0.634, 0.7561, 0.4396], ["Al", 0.5219, 0.8897, 0.8361], ["O", 0.0839, 0.0614, 0.398], ["Al", 0.5338, 0.8676, 0.4715], ["O", 0.3941, 0.1603, 0.3491], ["O", 0.8368, 0.6423, 0.448], ["Al", 0.5032, 0.5009, 0.806], ["Si", 0.365, 0.7924, 0.1531], ["O", 0.4378, 0.6854, 0.092], ["O", 0.4481, 0.5341, 0.9442], ["O", 0.3001, 0.5058, 0.1134], ["O", 0.4787, 0.0956, 0.1449], ["O", 0.7513, 0.7065, 0.004], ["Al", 0.8989, 0.2696, 0.4978], ["O", 0.2297, 0.7887, 0.6539], ["O", 0.4018, 0.4669, 0.367], ["O", 0.2482, 0.6628, 0.8863], ["O", 0.7685, 0.7306, 0.6333], ["O", 0.9198, 0.8299, 0.0603], ["Al", 0.0037, 0.9299, 0.1367], ["Al", 0.4205, 0.0254, 0.273], ["Al", 0.018, 0.4403, 0.0021], ["O", 0.789, 0.9872, 0.6619], ["Si", 0.2263, 0.9505, 0.9818], ["O", 0.4616, 0.8862, 0.1953], ["O", 0.5111, 0.9874, 0.3865], ["O", 0.5112, 0.9332, 0.9691], ["O", 0.4627, 0.0097, 0.7565], ["Al", 0.9075, 0.6907, 0.9905], ["O", 0.1202, 0.9795, 0.0599], ["Al", 0.8371, 0.308, 0.9107], ["Al", 0.8005, 0.1287, 0.732], ["Si", 0.5285, 0.4219, 0.3248], ["O", 0.9514, 0.2972, 0.2594], ["O", 0.5326, 0.4474, 0.1904], ["O", 0.3173, 0.2847, 0.0633], ["O", 0.4869, 0.5432, 0.5878], ["O", 0.646, 0.0991, 0.5122], ["Al", 0.2439, 0.1347, 0.3631], ["Al", 0.2094, 0.5256, 0.8283], ["O", 0.8934, 0.3562, 0.0405], ["Al", 0.2851, 0.7295, 0.5231], ["O", 0.8328, 0.1881, 0.603], ["Al", 0.8578, 0.1696, 0.2561], ["O", 0.5769, 0.908, 0.6087], ["O", 0.8774, 0.6575, 0.841], ["O", 0.6172, 0.5253, 0.3878], ["O", 0.9226, 0.0379, 0.2113], ["Al", 0.5586, 0.071, 0.6406], ["O", 0.7483, 0.2377, 0.1899], ["O", 0.6428, 0.1547, 0.7499], ["O", 0.3004, 0.8399, 0.0387], ["Al", 0.7069, 0.8589, 0.6727], ["Al", 0.7806, 0.5056, 0.3774], ["O", 0.0651, 0.9957, 0.6049], ["O", 0.1087, 0.3796, 0.122], ["Al", 0.086, 0.3658, 0.2721], ["O", 0.8929, 0.5424, 0.6511], ["O", 0.3107, 0.0686, 0.9637], ["O", 0.4593, 0.1643, 0.5719], ["O", 0.1726, 0.424, 0.9366], ["O", 0.2935, 0.1956, 0.7443], ["Al", 0.1009, 0.8476, 0.5836], ["Al", 0.3253, 0.2193, 0.6075], ["Si", 0.0965, 0.1093, 0.5287], ["Al", 0.3726, 0.1085, 0.8287], ["Al", 0.2595, 0.4201, 0.4004], ["Al", 0.5586, 0.9678, 0.0973], ["O", 0.0409, 0.2374, 0.5387], ["O", 0.5715, 0.2986, 0.374], ["O", 0.8696, 0.1766, 0.8474], ["Si", 0.9479, 0.5452, 0.7755], ["Al", 0.7177, 0.6888, 0.8582], ["O", 0.4849, 0.1911, 0.9111], ["O", 0.8027, 0.4975, 0.2369], ["Al", 0.407, 0.1698, 0.0399], ["O", 0.1845, 0.8225, 0.4566], ["O", 0.6625, 0.8314, 0.8109], ["O", 0.5216, 0.3556, 0.7652], ["O", 0.6991, 0.9461, 0.1164], ["O", 0.276, 0.7586, 0.2481], ["Al", 0.4472, 0.5218, 0.098], ["Si", 0.2339, 0.3956, 0.0616], ["O", 0.9902, 0.7471, 0.5858], ["O", 0.6873, 0.3165, 0.9109], ["O", 0.4284, 0.7496, 0.4802], ["Si", 0.8777, 0.6645, 0.58], ["O", 0.3395, 0.5025, 0.7421], ["O", 0.0054, 0.5884, 0.0238], ["Al", 0.9566, 0.9841, 0.3493], ["Si", 0.5892, 0.2582, 0.836], ["O", 0.8423, 0.9162, 0.4351], ["O", 0.084, 0.5632, 0.7626], ["O", 0.6234, 0.5881, 0.8073], ["O", 0.2674, 0.578, 0.5352], ["O", 0.2672, 0.9961, 0.2872], ["O", 0.8662, 0.1335, 0.4027]]}, "run_times": ["r²SCAN and HSE06 on the channel's crystal in our DFT code (8 atoms): 26 s on 16 vCPUs (Intel Xeon).", "melt and quench of the insulator on the channel with PET-MAD, 10 runs (234 atoms): 831 to 1,575 s each on 16 vCPUs (AMD EPYC, Intel Xeon).", "r²SCAN relaxation of the stack in our DFT code, 10 runs (234 atoms): 92 to 159 s each on 16 vCPUs (AMD EPYC, Intel Xeon).", "melt, quench and vibrations of the glass with PET-MAD, on its energy's gradient, 6 runs (117 atoms): 5,749 to 5,872 s each on 4 vCPUs (AMD EPYC).", "r²SCAN relaxation of the glass in our DFT code, 6 runs (117 atoms): 71 to 146 s each on 16 vCPUs (AMD EPYC).", "levels of the glass in our DFT code, once with HSE06 and twice with dielectric-dependent PBE0, 6 runs (117 atoms): 137 to 496 s each on 16 vCPUs (AMD EPYC, Intel Xeon)."]}